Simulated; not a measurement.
{"formula": "Hf2Pd3Cu", "space_group": "P4mm", "property": "Bader charges", "method": {"name": "r²SCAN, with Bader's analysis of the density", "program": "our DFT code", "known_error": "In our tests on over 100 crystals, our DFT code's and VASP's mean charges of an element differed by 0.01 e in the median, and by about 0.3 e at most, in perchlorates, where our DFT code's match a calculation with all the electrons."}, "notes": ["Sites are numbered by element in the order of the structure's list, and are given only where an element's atoms differ by 0.05 e or more.", "A Bader charge is not an oxidation state: in a salt it's usually smaller, and in an alloy it also counts how the atoms share the space.", "Our own script averages the atoms' charges, and gives any maximum of the density on a bond between two like atoms of a non-metal or metalloid to those atoms.", "Electrons between the atoms, as in an electride, count as an atom's unless the density has a maximum there.", "The values leave out spin–orbit coupling."], "values": {"mean_charges_e": {"Hf": 1.74, "Pd": -1.0, "Cu": -0.47}, "charges_of_unlike_sites_e": {"Pd1": -1.02, "Pd2": -0.96, "Pd3": -1.02}, "mean_basin_volumes_Å3": {"Hf": 13.0, "Pd": 19.2, "Cu": 14.7}}, "structure": {"cell": {"a": 3.399, "c": 8.51}, "sites": [["Hf", "1a", 0, 0, 0], ["Hf", "1b", 0.5, 0.5, 0.499], ["Pd", "1a", 0, 0, 0.3231], ["Pd", "1a", 0, 0, 0.6598], ["Pd", "1b", 0.5, 0.5, 0.8483], ["Cu", "1b", 0.5, 0.5, 0.1686]], "relaxed_in": "r²SCAN", "starting_structure": "a calculated one from the Open Quantum Materials Database"}, "ground_state": {"method": "r²SCAN", "program": "our DFT code", "energy_above_hull_meV_per_atom": 0, "magnetic_order": "none"}, "run_times": {"this_property": ["Our DFT code, r²SCAN single point with Bader charges (6 atoms, 800 k-points): 34 s on 4 vCPUs (AMD EPYC)."]}}